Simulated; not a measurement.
{"formula": "V3F10", "space_group": "Pmma", "property": "band gap", "method": {"name": "HSE06, without phonons or spin–orbit coupling", "program": "dft", "known_error": "In our tests HSE06 and r²SCAN disagreed on which magnets are half-metals, as on Co₂MnSi and Co₂FeSi, and we have no test of one spin's gap against measurement."}, "notes": ["HSE06 exaggerates a metal's splitting of the spins, and can make a half-metal of one that really has no such gap, or no moments.", "The calculation keeps the crystal's symmetry, so it could miss a gap that needs orbitals or charges to order, or atoms to pair.", "The remaining notes are on the crystal's structure and ground state.", "r²SCAN+U can choose the wrong magnetic order, or give one to a crystal that really has none."], "caution": "The crystal's structure or ground state is in some doubt; see the notes after the results.", "structure": {"cell": {"a": 7.481, "b": 7.089, "c": 6.324}, "sites": [["V", "2a", 0, 0, 0], ["V", "4h", 0, 0.2736, 0.5], ["F", "2c", 0, 0, 0.5], ["F", "2e", 0.25, 0, 0.0798], ["F", "4j", 0.0504, 0.5, 0.6656], ["F", "4k", 0.25, 0.2709, 0.4226], ["F", "8l", 0.0508, 0.1904, 0.8016]], "relaxed_in": "r²SCAN+U (U = 1 eV on V)", "starting_structure": "a calculated one from the Materials Project"}, "values": {"band_gap_eV": 0.0, "gap_of_one_spin_eV": 6.53, "sizes_of_the_largest_moments_within_atomic_spheres_μB": {"V": 1.38}}, "ground_state": {"method": "r²SCAN+U", "program": "dft", "energy_above_hull_meV_per_atom": 55, "band_gap_eV": 0.0, "magnetic_order": "ferromagnetic", "kind_of_order_is_decided_in_this_method": false}, "notes_on_the_results": {"notes": ["It is a half-metal in HSE06: the minority spin has a gap of 6.53 eV, with the Fermi level about 3.6 eV above the gap's lower edge.", "In r²SCAN+U it is a half-metal too.", "The remaining notes are on the crystal's structure and ground state.", "The crystal's relaxation began in space group P222_1 with 26 atoms in the primitive cell, and ended within 0.03 Å of the higher symmetry of space group Pmma.", "The magnetic order is undecided, since the lowest states are too close to rank with confidence.", "The ground state's Fermi level lies about 0.4 eV below a gap of about 0.6 eV, with 2 holes between them for every 26 atoms.", "The crystal comes out as a metal with its U, which suits insulators: a U favours moments, and an order of charges or orbitals that would open a gap can be missed."]}, "run_times": {"this_property": ["HSE06 single point with band energies (26 atoms, 54 k-points, bands at 11 k-points, spin-polarised): 2.9 min on 16 vCPUs (AMD EPYC).", "HSE06 single point with band energies (26 atoms, 54 k-points, bands at 11 k-points, spin-polarised): 1.8 min on 32 vCPUs (AMD EPYC).", "PBEsol+U single point, 2 runs (26 atoms, 8 k-points, spin-polarised): 14 to 18 s each on 4 vCPUs (AMD EPYC).", "PBEsol+U search for the lowest filling of the orbitals (26 atoms, 8 k-points, spin-polarised, light settings): 2.8 min on 4 vCPUs (AMD EPYC).", "Together these used 2.0 vCPU-hours."]}}